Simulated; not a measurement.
{"material": "P4mm BaTiO₃(100), distorted by relaxation, on Pnma SrRuO₃(010)", "what": "A dielectric film's permittivity, and the inverse capacitance of its ideal interface, calculated in r²SCAN+rVV10", "check_against_measurements": "The interface capacitance from this method failed its check against measurements, so it is only an ideal, abrupt interface's and shouldn't be taken for a real device's. On six measured capacitors it did worse than guessing, being about 60 m²/F too low for two of amorphous Al₂O₃, for which sapphire stood in, and from 7 too low to 9 too high for the others. The permittivities were far better than guessing, but also missed the bars that were set beforehand: the static one through a few crystals with soft modes, and the electronic one narrowly.", "cell": {"method": "Both lattices are from r²SCAN+rVV10 in VASP, and the electrode is strained to fit the film. This is the pair's smallest fit, whose faces needn't be those that would grow. The learned potential PET-MAD, with D3's dispersion, relaxed 64 placings and chose the endings and how the two lie. The potential has no spin, so it held the electrode rigid, with stand-ins for any Fe or Co. r²SCAN+rVV10 in our DFT code then relaxed the stack to 0.01 eV/Å, within any symmetry that it nearly had, and with the electrode's last 3 Å held where that potential left it. In DFT the electrode started as a ferromagnet. It wasn't searched for unstable modes, and nothing tests whether the two would react.", "film": {"bulk_lattice_lengths_A": [3.976, 3.976, 4.038], "atoms": 60, "thickness_between_outer_atoms_A": 21.9, "plane_at_the_interface_before_relaxing": "2 Ti and 4 O"}, "electrode": {"bulk_lattice_lengths_A": [5.531, 7.848, 5.568], "atoms": 30, "thickness_between_outer_atoms_A": 9.9, "plane_at_the_interface_before_relaxing": "2 Sr and 2 O", "strain_in_the_plane": "+3.0% and +1.2%"}, "shortest_distance_across": "1.92 Å, from the electrode's O to the film's Ti"}, "warnings": ["Some of these results are doubtful; see the notes after them."], "definitions": "The permittivity is along the film's normal. For a film of thickness t, 1/C per area is t/(ε ε₀) plus this one interface's inverse capacitance, and a capacitor's other interface adds its own. t counts from where the film would begin if all its atoms had the density of its middle, and each Å by which that plane is moved into the film adds 11.29/ε m²/F. A negative value only means that the film acts thinner than t. The added oxide thickness is the same quantity in Å of SiO₂. The electrode's imperfect screening is included. A small part of that, the Fermi level's rise within its bands, was worked out from its levels outside the program. Here t counts from 0.70 Å above the electrode's highest atom. Our DFT code's own output counts t from the input's dielectric_boundary, midway between the two sides, and lacks that small part, so it prints another value.", "with_relaxed_ions": {"method": "r²SCAN+rVV10, on 5×5 k-points with 0.15 eV of Gaussian smearing. A charged sheet over the film draws in 3×10¹² electrons per cm², and the values come from a straight line through the potential's change in the film. The ions relax in its field, at 0 K, with the film free along its normal and in shear but clamped in its plane. Constant forces cancel those that the first relaxation left.", "program": "Our DFT code (PAW, 500 eV)", "known_error": "The permittivity was a median of 4% from measurements at room temperature, on 39 crystals, but four of the five measured above 30 came out 18 to 110% too high. The inverse capacitance failed its check, and in trials on about 40 stacks a thicker film, a tighter relaxation or an electrode's finer k-mesh moved it by up to 0.8 m²/F, but for one that then fell into another structure.", "warnings": ["Some of these results are doubtful; see the notes after them."], "why_null": "The field in the film is too small, or of the wrong sign, to give a permittivity. The bulk crystal is unstable at 0 K in this functional, so the static permittivity depends on how the film has distorted.", "moment_of_the_cell_bohr_magnetons": 12.0, "errors_from_the_lines_bend_and_any_leak_alone": {"permittivity": 10.0, "inverse_capacitance_m2_per_F": 0.07}, "static_permittivity": null, "inverse_interface_capacitance_m2_per_F": null, "added_oxide_thickness_A": null, "notes_on_the_results": {"warnings": ["The gate stack's results may be inaccurate because the permittivity varies by 7.7% near the middle of the film. Use a thicker film of one material.", "The film's permittivity is -148, but a stable dielectric's is at least 1. Check that the film's structure is stable, and that none of its atoms are conducting."]}}, "with_frozen_ions": {"method": "r²SCAN+rVV10, on 5×5 k-points with 0.15 eV of Gaussian smearing. A charged sheet over the film draws in 3×10¹² electrons per cm², and the values come from a straight line through the potential's change in the film. The ions are frozen.", "program": "Our DFT code (PAW, 500 eV)", "known_error": "The permittivity was 5% too high on average, against 36 measured crystals. This inverse capacitance wasn't compared with measurements. A k-mesh twice as fine moved it by up to 0.3 m²/F on ten electrodes. VASP repeated it within 0.5 on five of the six stacks that had a value in both codes.", "warnings": ["Some of these results are doubtful; see the notes after them."], "moment_of_the_cell_bohr_magnetons": 12.0, "errors_from_the_lines_bend_and_any_leak_alone": {"permittivity": 0.02, "inverse_capacitance_m2_per_F": 0.06}, "electronic_permittivity": 5.77, "inverse_interface_capacitance_m2_per_F": 3.2, "added_oxide_thickness_A": 1.1, "notes_on_the_results": {"warnings": ["The gate stack's results may be far off because 0.1% of the carriers leaked into the film. Try fewer carriers or a smaller smearing width. If the film atoms closest to the channel are conducting, move dielectric_boundary past them."]}}, "bulk_crystal": {"method": "The dielectric response of the film's bulk crystal in r²SCAN+rVV10, along the film's normal, at 0 K and in a fixed cell", "program": "our DFT code", "known_error": "Against measurements, the electronic value was 5% too high on average (41 crystals). The static one was a median of 5% off (43), but up to 60% too high where a mode is soft, and over three times too high in rutile.", "why_null": "The crystal has an unstable mode at 0 K, and so no static permittivity.", "pressure_at_this_lattice_GPa": 0.0, "static_permittivity": null, "electronic_permittivity": 5.81}, "structure": {"about": "As relaxed above. The first 60 atoms are the film's.", "cell_in_the_plane_A": [[3.976, 4.038], [-3.976, 4.038]], "symbols": "Ba O Ti O O Ba O Ti O O Ba O Ti O O Ba O Ti O O Ba O Ti O O Ba O Ti O O Ba O Ti O O Ba O Ti O O Ba O Ti O O Ba O Ti O O Ba O Ti O O Ba O Ti O O O O Ru Ru O O Sr Sr O O O O Ru Ru O O Sr Sr O O O O Ru Ru O O Sr Sr O O", "positions_A": "0.00 0.04 39.54; -2.00 6.03 39.59; 1.99 2.10 37.70; 1.98 4.00 37.68; -0.01 2.01 37.68; 0.01 0.04 35.64; -2.00 6.04 35.65; 2.03 2.12 33.68; 1.97 3.97 33.67; -0.03 2.00 33.67; -0.01 0.04 31.68; -1.99 6.03 31.68; 1.93 2.12 29.70; 1.99 3.97 29.70; 0.03 2.00 29.70; -0.03 0.04 27.71; -1.98 6.03 27.71; 1.92 2.12 25.72; 1.99 3.97 25.72; 0.03 1.99 25.73; -0.03 0.04 23.74; -1.98 6.03 23.74; 1.92 2.12 21.75; 1.99 3.97 21.76; 0.03 1.99 21.74; 3.95 4.07 19.77; -1.95 6.05 19.77; 1.92 2.09 17.78; 2.00 3.96 17.69; 0.02 1.99 17.83; 0.00 4.08 39.54; 1.98 6.03 39.59; -1.98 2.10 37.70; -1.99 4.00 37.68; -0.01 6.04 37.68; 0.01 4.08 35.64; 1.98 6.04 35.65; -1.95 2.12 33.68; -2.00 3.97 33.67; -0.03 6.04 33.67; -0.01 4.08 31.68; 1.98 6.03 31.68; -2.05 2.12 29.70; -1.98 3.97 29.70; 0.03 6.03 29.70; -0.03 4.08 27.71; 2.00 6.03 27.71; -2.05 2.12 25.73; -1.98 3.97 25.73; 0.03 6.03 25.72; -0.03 4.07 23.74; 2.00 6.03 23.74; -2.06 2.12 21.75; -1.98 3.97 21.74; 0.03 6.03 21.76; -0.02 4.07 19.76; 1.97 6.01 19.77; -2.03 2.12 17.78; -1.99 3.98 17.81; 0.04 6.02 17.69; 0.04 1.73 6.00; -1.72 3.98 6.00; 2.02 6.00 6.22; -1.95 6.00 6.22; 0.04 6.23 6.44; 1.79 3.98 6.44; 3.91 4.06 8.14; -0.04 4.08 8.14; -1.72 2.17 8.14; -2.16 5.76 8.14; 1.83 3.99 9.87; 0.02 6.20 9.83; -1.95 6.03 10.07; 2.00 6.00 10.07; -1.79 3.99 10.28; 0.02 1.79 10.30; -3.86 3.93 12.01; 0.08 3.90 12.01; 1.76 5.85 11.98; -1.75 6.23 11.98; 0.02 1.77 13.73; -1.76 4.00 13.78; 2.01 6.00 13.93; -1.95 6.02 13.93; 0.03 6.23 14.14; 1.80 3.99 14.10; 3.94 4.08 15.89; -0.04 4.08 15.89; -1.81 2.07 15.88; -2.09 5.89 15.88"}, "notes_on_the_results": {"warnings": ["In the film's middle, bonds have changed by 0.04 Å rms and the spacing by −0.0%. So it is no longer quite the named crystal."]}, "run_times": ["structure search with the learned potential PET-MAD and D3 (90 atoms): 194 s on 16 vCPUs (Intel Xeon).", "r²SCAN+rVV10 relaxation of the stack in our DFT code (90 atoms): 1,340 s on 16 vCPUs (AMD EPYC).", "r²SCAN+rVV10 gating of the stack with frozen ions in our DFT code (90 atoms): 587 s on 32 vCPUs (AMD EPYC).", "r²SCAN+rVV10 gating of the stack with relaxed ions in our DFT code (90 atoms): 5,083 s on 60 vCPUs (Intel Xeon).", "r²SCAN+rVV10 dielectric response of the bulk crystal in our DFT code (5 atoms): 34 s on 16 vCPUs (AMD EPYC)."]}